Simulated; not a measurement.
{"formula": "HgGa4Sb4Te", "space_group": "R3m", "property": "point defect", "of": {"defect": "Hg vacancy"}, "method": {"name": "r²SCAN+rVV10 supercell at one k-point, searched from several starting structures in PBEsol, corrected for its size, and set against HSE06's band edges", "program": "VASP 6.6.1, with our DFT code for the band edges and the permittivity, and pydefect 0.10.1 for the correction"}, "notes": ["At a charge of 0 or above, the vacancy's holes can bond the anions around it in many ways. So further starting structures brought those anions together, or moved one towards the empty site. The most promising new structures, if any, were also relaxed in r²SCAN+rVV10, and count where it finds them clearly lower. A still lower one isn't ruled out.", "The remaining notes are on the crystal's structure and ground state.", "Without spin–orbit coupling, a narrow gap in r²SCAN+rVV10 of a compound of Sb, Te, Hg or Tl can be too wide as well as too narrow.", "With spin–orbit coupling a gap in r²SCAN+rVV10 is usually too narrow, so it needn't be nearer the real one than the gap without."], "caution": "Some of these results are doubtful; see the notes after them.", "structure": {"cell": {"a": 4.352, "c": 54.059}, "sites": [["Hg", "3a", 0, 0, 0], ["Ga", "3a", 0, 0, 0.196], ["Ga", "3a", 0, 0, 0.3993], ["Ga", "3a", 0, 0, 0.594], ["Ga", "3a", 0, 0, 0.7976], ["Sb", "3a", 0, 0, 0.0502], ["Sb", "3a", 0, 0, 0.245], ["Sb", "3a", 0, 0, 0.4483], ["Sb", "3a", 0, 0, 0.8466], ["Te", "3a", 0, 0, 0.6425]], "relaxed_in": "r²SCAN+rVV10", "starting_structure": "a calculated one, made by putting other elements into a structure from the Materials Project or the Crystallography Open Database and relaxing it with the learned potential PET-OMat"}, "values": {"host_band_gap_eV": 0.57, "stable_charges": [0, -1, -2], "transition_levels": [{"charges": "0/-1", "above_valence_band_eV": 0.02, "below_conduction_band_eV": 0.55, "kind": "shallow acceptor"}, {"charges": "-1/-2", "above_valence_band_eV": 0.08, "below_conduction_band_eV": 0.49, "kind": "shallow acceptor"}], "formation_energy_with_fermi_level_at_valence_band_top_eV": {"0": 1.07, "-1": 1.09, "-2": 1.17}, "formation_energy_with_fermi_level_in_mid_gap_eV": 0.6, "growth_for_these_energies": {"favours_the_defect": "most", "chemical_potentials_from_elements_at_0_K_eV": {"Hg": 0.0}, "in_equilibrium_with": ["the phases into which the crystal would decompose, in its place", "elemental Hg"]}}, "ground_state": {"method": "r²SCAN+rVV10", "program": "our DFT code", "energy_above_hull_meV_per_atom": 15, "magnetic_order": "none"}, "notes_on_the_results": {"notes": ["Charges from +2 to −2 were calculated, in a supercell of 70 atoms whose images lie 11.5 Å apart. There, at one mean-value k-point, away from Γ, VASP relaxed 14 defect structures with PBEsol, and then, with r²SCAN+rVV10, the best at each charge that the defect held. A relaxation stops, often at its first step in the second functional, once it is predicted to gain under 4 meV more in the first or 8 meV in the second, and that gain is counted. One that runs out of steps may have up to 50 meV left. The size correction (after Kumagai and Oba) uses a static permittivity of 15.3 to 15.4 by axis, from our DFT code's perturbation theory with r²SCAN. That functional gives this crystal a direct gap of only 0.22 eV, so the permittivity is a rough one, from a coarse k-mesh that avoids the points of high symmetry.", "Aligned by the mean electrostatic potential, HSE06's valence-band top lies 0.16 eV below r²SCAN+rVV10's, and its conduction-band bottom 0.22 eV above r²SCAN+rVV10's, whose gap is 0.20 eV with the supercell's settings. Spin–orbit coupling is left out, and may narrow that gap by up to a few tenths of an eV. Unless it is said below, a deep level stays put while those edges move, so its depth changes by that edge's shift.", "The level (0/−1) is shallow: no deeper state of its hole was found by a search that began in PBEsol, and a hydrogen-like model with a calculated band mass of 0.36 free-electron masses binds it by roughly 0.021 eV. The level (−1/−2) is shallow: no deeper state of its hole was found by a search that began in PBEsol, and a hydrogen-like model with a calculated band mass of 0.36 free-electron masses binds it by roughly 0.083 eV.", "At a charge of −2, its nearest Sb (at first 2.71 Å away) moves about 0.4 Å inwards, and its 3 nearest Te (at first 2.83 Å away) move about 0.3 Å inwards.", "These energies put the crystal 15 meV per atom above its competing phases of other formulas, which is within the functional's error, so it is taken as level with them, which narrows the chemical potentials' range or fixes them.", "With the Fermi level at the valence-band top, the formation energy is 2.66 eV at a charge of +2. By these runs that charge is never stable, and in a larger cell the defect may not keep it."], "on_the_method": {"known_error": "This sort of defect wasn't checked systematically, but donors' levels deeper than 0.1 eV were 0.4 eV from measured ones on average, and anion vacancies' 0.6 eV; formation energies were 0.5 eV off for Schottky and Frenkel pairs, nearly all in halides, and a like calculation of neutral oxygen vacancies was 0.8 eV off."}}, "run_times": {"this_property": ["Our DFT code, r²SCAN single point, 2 runs (10 atoms): 8 s (49 k-points) and 14 s (169 k-points) on 4 vCPUs (AMD EPYC).", "Our DFT code, r²SCAN single point with band energies, 3 runs (10 atoms, 100 k-points): from 12 s (bands at 3 k-points) to 18 s (bands at 55 k-points) on 4 vCPUs (AMD EPYC), summing to 47 s.", "Our DFT code, HSE06 single point with band energies, 2 runs (10 atoms, 64 k-points, bands at 3 k-points): 2.3 to 2.4 min each on 16 vCPUs (AMD EPYC).", "Our DFT code, r²SCAN single point with band energies (10 atoms, 100 k-points, bands at 4 k-points): 12 s on 4 vCPUs (Intel Xeon 6975P-C).", "Our DFT code, r²SCAN DFPT permittivity and Born charges with their ground state (10 atoms, 25 k-points): 5.8 min on 4 vCPUs (AMD EPYC 9R45).", "Our DFT code, r²SCAN DFPT Γ-point phonons with their ground state (10 atoms, 25 k-points): 52 min on 4 vCPUs (Intel Xeon 6975P-C).", "pydefect, finite-size charge corrections, 10 runs: 2 to 3 s each on 4 vCPUs, summing to 21 s.", "Its runs, timed or not, include those on the perfect crystal, and any on an element, but not those behind its hull of competing phases."]}}